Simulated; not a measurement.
{"formula": "Ti4InC3", "space_group": "P6_3/mmc", "property": "Bader charges", "method": {"name": "r²SCAN, with Bader's analysis of the density", "program": "our DFT code", "known_error": "In our tests on over 100 crystals, our DFT code's and VASP's mean charges of an element differed by 0.01 e in the median, and by about 0.3 e at most, in perchlorates, where our DFT code's match a calculation with all the electrons."}, "notes": ["Sites are numbered by element in the order of the structure's list, and are given only where an element's atoms differ by 0.05 e or more.", "A Bader charge is not an oxidation state: in a salt it's usually smaller, and in an alloy it also counts how the atoms share the space.", "Our own script averages the atoms' charges, and gives any maximum of the density on a bond between two like atoms of a non-metal or metalloid to those atoms.", "Electrons between the atoms, as in an electride, count as an atom's unless the density has a maximum there."], "structure": {"cell": {"a": 3.11, "c": 24.022}, "sites": [["Ti", "4e", 0, 0, 0.1484], ["Ti", "4f", "1/3", "2/3", 0.0494], ["In", "2c", "1/3", "2/3", 0.25], ["C", "2a", 0, 0, 0], ["C", "4f", "1/3", "2/3", 0.6058]], "relaxed_in": "r²SCAN", "starting_structure": "a calculated one from the Open Quantum Materials Database"}, "values": {"mean_charges_e": {"Ti": 1.64, "In": -0.8, "C": -1.92}, "charges_of_unlike_sites_e": {"Ti1": 1.53, "Ti2": 1.76}, "mean_basin_volumes_Å3": {"Ti": 9.0, "In": 25.6, "C": 13.1}}, "ground_state": {"method": "r²SCAN", "program": "our DFT code", "energy_above_hull_meV_per_atom": 1, "magnetic_order": "none"}, "run_times": {"this_property": ["Our DFT code, r²SCAN single point with Bader charges (16 atoms, 512 k-points): 24 s on 4 vCPUs (AMD EPYC)."]}}